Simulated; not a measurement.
{"formula": "C10H18O4S2", "space_group": "P2_1/c", "property": "band gap", "method": {"name": "HSE06, without phonons or spin–orbit coupling, but for the values that name the coupling", "program": "dft", "known_error": "In our tests on crystals of molecules or rare-gas atoms, HSE06's gap was 2 to 4.6 eV narrower than our G₀W₀'s and 3.8 narrower than one measured band gap, though 0.3 above one edge of absorption."}, "notes": ["HSE06's band edges were sought on its k-mesh, at points where the ground state's bands lie at or near their edges, and where its own levels pointed to a narrower gap. So a place that symmetry doesn't fix is usually taken from those bands, and is only rough.", "Coordinates of k are in the reciprocal axes of the conventional cell."], "values": {"band_gap_eV": 5.91, "gap_type": "indirect, but nearly direct", "valence_top_at": "zone-boundary point k = (0.5, 0, 0)", "conduction_bottom_at": "Γ", "least_direct_gap_eV": 5.94, "least_direct_gap_at": "near k = (0.1, 0.05, 0.01)", "band_gap_with_spin_orbit_eV": 5.91}, "structure": {"cell": {"a": 5.618, "b": 10.542, "c": 11.891, "beta": 117.89}, "sites": [["C", "4e", 0.1029, 0.0293, 0.0305], ["C", "4e", 0.1411, 0.2509, 0.2187], ["C", "4e", 0.3288, 0.0403, 0.323], ["C", "4e", 0.3546, 0.7196, 0.1546], ["C", "4e", 0.3738, 0.1573, 0.26], ["H", "4e", 0.051, 0.7059, 0.3438], ["H", "4e", 0.1351, 0.2168, 0.8045], ["H", "4e", 0.1354, 0.5047, 0.7625], ["H", "4e", 0.1706, 0.1666, 0.6716], ["H", "4e", 0.1892, 0.6517, 0.1244], ["H", "4e", 0.3263, 0.072, 0.4098], ["H", "4e", 0.3153, 0.7008, 0.702], ["H", "4e", 0.3648, 0.7557, 0.0711], ["H", "4e", 0.4905, 0.5289, 0.849], ["O", "4e", 0.3947, 0.2212, 0.0477], ["O", "4e", 0.385, 0.5196, 0.3473], ["S", "4e", 0.3999, 0.11, 0.1195]], "relaxed_in": "r²SCAN+rVV10", "starting_structure": "a measured one from the Crystallography Open Database"}, "ground_state": {"method": "r²SCAN+rVV10", "program": "dft", "energy_above_hull_meV_per_atom": 224, "band_gap_eV": 4.81, "magnetic_order": "none"}, "notes_on_the_results": {"notes": ["Spin–orbit coupling doesn't change the gap in r²SCAN on this structure, and so is taken not to change HSE06's."]}, "run_times": {"this_property": ["HSE06 single point with band energies (68 atoms, 8 k-points, bands at 6 k-points): 31 s on 16 vCPUs (AMD EPYC).", "r²SCAN single point, 2 runs (68 atoms): 7 s (16 k-points) and 15 s (72 k-points) on 16 vCPUs (AMD EPYC).", "r²SCAN single point with band energies, 3 runs (68 atoms, 16 k-points): from 9 s (bands at 15 k-points) to 21 s (bands at 69 k-points) on 16 vCPUs (AMD EPYC), summing to 42 s.", "r²SCAN+SOC single point with band energies (68 atoms, 16 k-points, with a search for the band edges over many further k-points): 28 s on 16 vCPUs (AMD EPYC).", "Together these used 33 vCPU-minutes.", "Of these, the runs added for a study of the band edges with spin–orbit coupling (methods run: r²SCAN, r²SCAN+SOC) used 25 vCPU-minutes.", "A calculation may also rest on runs that weren't added for it."]}}